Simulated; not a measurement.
{"formula": "BaCoPaO5", "space_group": "C2/c", "property": "relaxed structure and formation energy", "method": {"name": "r²SCAN+U (U = 2.3 eV on Co)", "program": "dft", "known_error": "On oxides and halides with a U in our tests, it missed measured formation enthalpies by 0.03 eV per atom and volumes by 1% on average."}, "notes": ["A learned potential took the relaxation's first steps, and DFT finished it. No distortion of lower symmetry was looked for, except any that an order of spins or orbitals brings, so the crystal may be unstable against one.", "The values with spin–orbit coupling rest on a further run, with no atom moved and the spins started along c. All the others leave it out. With Pa to Cm we haven't tested the coupling's effect on the formation energy against measurement, and it can differ much between functionals and between programs.", "The hull is built from a list of measured and predicted phases of these elements, in the same method. Most of those were relaxed by a learned potential and then loosely by DFT, which in a few left the potential's cell as it was.", "The energies of the metals with a U, and of O₂, F₂ and Cl₂, each have a shift that is fitted to measured formation enthalpies.", "A label such as O1 counts that element's sites, in the structure's order.", "The formation energy is relative to bcc Ba, Co's fitted energy, tetragonal Pa and O₂'s fitted energy.", "Our list of phases has no other structure of this formula, so none was compared.", "Few compounds of Pa have been made, so a missing competing phase is likelier than usual.", "Protactinium has no stable isotope, so this crystal is radioactive.", "In our tests on oxides, the gap in r²SCAN with a U missed measured ones by 0.5 eV on average, and was about as often too wide as too narrow.", "r²SCAN+U can choose the wrong magnetic order, or give one to a crystal that really has none."], "caution": "Some of these results are doubtful; see the notes after them.", "structure": {"cell": {"a": 7.189, "b": 10.002, "c": 7.959, "beta": 111.82}, "sites": [["Ba", "4e", 0, 0.3365, 0.25], ["Co", "4e", 0, 0.6835, 0.25], ["Pa", "4a", 0, 0, 0], ["O", "4e", 0, 0.0763, 0.25], ["O", "8f", 0.0908, 0.201, 0.6096], ["O", "8f", 0.1843, 0.4369, 0.9052]], "relaxed_in": "r²SCAN+U (U = 2.3 eV on Co)", "before_relaxation": {"source": "a calculated one from the Alexandria database", "space_group": "C2/c", "cell": {"a": 7.298, "b": 10.053, "c": 8.053, "beta": 112.41}, "sites": [["Ba", "4e", 0, 0.3354, 0.25], ["Co", "4e", 0, 0.6837, 0.25], ["Pa", "4a", 0, 0, 0], ["O", "4e", 0, 0.0735, 0.25], ["O", "8f", 0.088, 0.2017, 0.608], ["O", "8f", 0.1865, 0.4371, 0.9017]]}}, "values": {"formation_energy_eV_per_atom": -2.9, "energy_above_hull_meV_per_atom": 92, "band_gap_eV": 1.67, "gap_is_direct": false, "least_direct_gap_eV": 1.72, "density_g_per_cm3": 6.34, "volume_Å3_per_atom": 16.6, "magnetic_order": "antiferromagnetic", "kind_of_order_is_decided_in_this_method": true, "net_moment_μB_per_formula_unit": 0.0, "formation_energy_with_spin_orbit_eV_per_atom": -2.915, "band_gap_with_spin_orbit_eV": 1.63, "dimensions_of_bonding": 3, "is_polar": false, "nearest_neighbours_Å": {"Co–O": 1.87, "Pa–O": 2.13, "Ba–O": 2.6}, "neighbours": {"Ba": "9 O (7 at 2.60 to 3.01 and 2 at 3.61 Å) and 1 Co at 3.47 Å [2 more O at 4.03 Å]", "Co": "4 O (2 at 1.87 and 2 at 1.88 Å) [CoO₄ tetrahedron, angles 100 to 118°]", "Pa": "6 O (2 at 2.13, 2 at 2.19 and 2 at 2.20 Å) [PaO₆ octahedron, angles 86 to 94°]", "O1": "2 Pa at 2.13 Å (138° apart) and 1 Ba at 2.60 Å", "O2": "1 Co at 1.88 Å, 1 Pa at 2.19 Å and 2 Ba at 2.76 and 3.01 Å", "O3": "1 Co at 1.87 Å, 1 Pa at 2.20 Å and 2 Ba at 2.68 and 3.61 Å"}, "shortest_distances_of_other_pairs_Å": {"Co–Pa": 3.74, "Ba–Pa": 3.77, "Pa–Pa": 3.98}, "lowest_mixture_of_other_formulas": [{"formula": "Ba2Pa2O7", "space_group": "Imma", "share_of_atoms": 0.458, "formation_energy_eV_per_atom": -3.789, "structure_is_by_analogy": true}, {"formula": "BaCo3O6", "space_group": "C2/m", "share_of_atoms": 0.208, "formation_energy_eV_per_atom": -1.607, "structure_is_by_analogy": true}, {"formula": "BaPa2O6", "space_group": "P-3m1", "share_of_atoms": 0.188, "formation_energy_eV_per_atom": -3.891, "structure_is_by_analogy": true}, {"formula": "Co3O4", "space_group": "Fd-3m", "share_of_atoms": 0.146, "formation_energy_eV_per_atom": -1.309, "structure_is_from": "the Materials Project"}], "energy_above_that_mixture_meV_per_atom": 92}, "notes_on_the_results": {"notes": ["Through its 9 O, Ba shares edges with 4 Ba, 3 Co and 4 Pa, and corners with 2 Co and 2 Pa. Through its 4 O, Co shares edges with 3 Ba, and corners with 2 Ba and 4 Pa. Through its 6 O, Pa shares edges with 4 Ba, and corners with 2 Ba, 4 Co and 2 Pa (Pa–O–Pa 138°).", "Occupations of the d shells' natural orbitals, out of 1 for each spin, with U = 2.3 eV on Co: Co, majority 1.00 × 2, 0.99 × 3 and minority 0.99, 0.33, 0.26, 0.21, 0.18.", "The electrons with a U may settle in several states, and this is the lowest that a search found in this cell.", "The band gap is indirect, from a point near k = (0.28, 0, 0.24) to the zone-boundary point k = (0, 1, 0). The least direct gap lies at the zone-boundary point k = (0.5, 0.5, 0). Here k is in the reciprocal axes of the conventional cell."]}, "run_times": {"relaxation_and_ground_state": ["The learned potential PET-OMat, first guess at the structure, which DFT may not use (16 atoms): 12 s on 4 vCPUs (AMD EPYC).", "r²SCAN+U single point, 14 runs: from 33 s (16 atoms, 24 k-points, light settings) to 5.0 min (16 atoms, 45 k-points, spin-polarised) on 4 vCPUs (Intel Xeon), summing to 19 min.", "r²SCAN+U single point, 8 runs (spin-polarised): from 17 s (32 atoms, 12 k-points, light settings) to 57 s (16 atoms, 180 k-points) on 16 vCPUs, summing to 4.3 min.", "r²SCAN+U search for the lowest filling of the orbitals, 2 runs (16 atoms, 12 k-points, spin-polarised, light settings): 40 s to 2.8 min each on 4 vCPUs (Intel Xeon).", "r²SCAN+U relaxation (16 atoms, 45 k-points, spin-polarised, 9 steps): 2.3 min on 16 vCPUs (Intel Xeon).", "r²SCAN+U single point with band energies, 3 runs (16 atoms, 180 k-points, spin-polarised): from 43 s (bands at 15 k-points) to 2.6 min (bands at 59 k-points) on 16 vCPUs, summing to 5.5 min.", "r²SCAN+U single point with band energies (16 atoms, 24 k-points, bands at 12 k-points, spin-polarised): 2.2 min on 4 vCPUs (Intel Xeon).", "r²SCAN+U+SOC single point with band energies (16 atoms, 24 k-points, bands at 12 k-points): 91 s on 16 vCPUs (AMD EPYC).", "Together these used 5.3 vCPU-hours."]}}